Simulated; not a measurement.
{"fragment": "cyclo[CCHCHCHCH]", "formula": "C5H4", "face": "W(110)", "about": "Part of a network of reactions for the thermal atomic layer deposition of W on itself. The slab was cut from the crystal at rev-vdW-DF2's lattice (a = 3.172 Å), and is 6.7 Å thick, with its lowest 50% of atoms held. In rev-vdW-DF2's tests of this slab with Cl, CO and an adatom, a finer k-mesh than the energies' moved an energy of adsorption by up to 0.04 eV (2.1%), a wider cell (where the site was the same) by 0.010 eV (0.5%), and more held layers by 0.02 eV (0.8%), where the percentages are of those energies' mean size.", "method": "Plane-wave PAW DFT. rev-vdW-DF2 made the structures and vibrations, from starts that learned potentials proposed, and r²SCAN+rVV10, optB88-vdW and RPBE are single points on those structures. optB88-vdW is close kin to rev-vdW-DF2, so their agreement shows little, and RPBE has no dispersion, so it binds large fragments too weakly. A star marks what is adsorbed. Each fragment is alone in its cell on a clean face, where a film that grows is crowded and rough. Energies are electronic, with no zero-point energy unless they say so. The slab is W64, with its lowest 32 atoms held, in a cell of 1.14 nm² by 22.5 Å, with a dipole correction. Its k-mesh is 3×3 for structures and 3×3 for energies, which are extrapolated from a Gaussian smearing of 0.2 eV. Each energy had a search for lower electronic states. rev-vdW-DF2's also tested for a magnet, and the other methods have spin only where it found one. Free molecules and solids were relaxed in rev-vdW-DF2 too, in cells and meshes of their own, and each method has one cutoff for them and the slab. Atoms count as bonded within 1.22 times the sum of their covalent radii plus 0.1 Å, and hollows of different stacking aren't told apart. Wavenumbers are with the slab held still, so by the reduced mass the stretch of a bond to one of its atoms is too low, by up to about half where that atom is much the lighter.", "search": "The learned potential PET-MAD relaxed 112 starts, which were made by docking it at random sites. It then tried 96 changes to the lowest. Another learned potential relaxed 144 more starts. DFT relaxed 5 of the proposed structures.", "known_errors": ["Against 9 binding energies of H, O and small molecules on Ru, Rh and Ir, derived from measurements, the mean absolute error was 0.33 eV (29% of the mean size) in rev-vdW-DF2, 0.49 (43%) in r²SCAN+rVV10, 0.33 (29%) in optB88-vdW and 0.29 (25%) in RPBE. In rev-vdW-DF2, all of them were too strong. RPBE's error is mostly that of NH₃ and two alkanes, which it binds too weakly or not at all. In rev-vdW-DF2, 7 differences between them of over 0.2 eV (0.61 on average) were 25% off, and 100% had the right sign. So rev-vdW-DF2 missed our pass mark (0.2 eV and 25%, with differences under 50% off and 85% right in sign). Trends between faces are barely tested. No measured case had a halogen, a precursor or a large ligand, or was on Mo or a compound.", "A random 75 early fragments were searched again, about three times as hard and from another seed. In rev-vdW-DF2 that found a state over 0.1 eV lower (3% of a mean formation energy) in 6 of them, by at most 0.8 eV. The larger ones among them had had about 50 to 65 starts on PET-MAD, where later ones have 112."], "first_starts_that_became_something_else_on_PET-MAD": {"CHCCHCCH* + H*": 1, "cyclo[CCHCCHCH]* + H*": 1, "cyclo[CCCHCCH]* + 2 H*": 1, "cyclo[CCCHCHCH]* + H*": 1}, "formation_energy_eV": {"reaction": "5 CH4(g) → cyclo[CCHCHCHCH]* + 8 H2(g)", "rev-vdW-DF2": 3.96, "r²SCAN+rVV10": 4.36, "optB88-vdW": 4.13, "RPBE": 5.69, "range": "1.73 eV, 38% of their mean size (0.40 eV without RPBE)", "signs": "agree"}, "in_rev-vdW-DF2": {"bonded": "C to 2 W (×3); C to 1 W (×2)", "bonds_to_the_slab_Å": {"C1–W(s)": [2.17, 2.38], "C2–W(s)": [2.33, 2.45], "C4–W(s)": [2.34], "C6–W(s)": [2.33], "C8–W(s)": [2.33, 2.45]}, "own_bonds_Å": {"C1–C2": 1.45, "C2–H3": 1.12, "C2–C4": 1.44, "C4–H5": 1.09, "C4–C6": 1.43, "C6–H7": 1.09, "C1–C8": 1.45, "C6–C8": 1.44, "C8–H9": 1.12}, "bader_charge_e": -1.01, "bader_charges_e": {"C1": -0.4, "C2": -0.28, "H3": 0.04, "C4": -0.15, "H5": 0.08, "C6": -0.15, "H7": 0.08, "C8": -0.28, "H9": 0.04}, "work_function_eV": {"clean": 5.02, "with_it": 4.38}, "d_band_centre_of_the_bonded_atoms_when_clean_eV": 0.0, "largest_move_of_a_slab_atom_Å": 0.33, "wavenumbers_cm-1": "105 147 195 313 319 374 559 605 787 792 809 831 864 871 982 1012 1035 1061 1079 1251 1260 1321 1347 2721 2724 3115 3126", "poses_and_their_eV_above_it_on_the_structures_mesh": [["C to 2 W (×3); C to 1 W (×2)", 0.0], ["C to 3 W; C to 1 W (×3); C to 2 W", 0.25], ["C to 3 W; C to 1 W (×2); C to 2 W (×2)", 0.28], ["C to 2 W (×2); C to 1 W (×3)", 0.28]], "structure_Å": "C1 0.00 0.00 1.77; C2 -0.44 1.35 2.06; H3 -1.51 1.67 2.15; C4 0.65 2.16 2.54; H5 0.58 3.17 2.93; C6 1.82 1.33 2.54; H7 2.80 1.60 2.93; C8 1.42 0.03 2.06; H9 2.07 -0.87 2.15; W(s) -0.78 -1.10 0.06; W(s) 1.10 1.55 0.33; W(s) -1.72 1.61 -0.02; W(s) 2.09 -1.09 -0.02"}, "run_times": ["a search for a fragment's poses with the learned potential PET-MAD (73 atoms): 387 s on 16 vCPUs (AMD EPYC).", "relaxations with a learned potential, and not DFT (73 atoms): 18 s on one shared H100.", "rev-vdW-DF2 relaxation of a slab, 6 runs (64 to 73 atoms): 78 to 394 s each on 16 vCPUs (AMD EPYC, Intel Xeon).", "rev-vdW-DF2 single point on a slab, with a search for lower electronic states, 3 runs (64 to 73 atoms): 35 to 337 s each on 16 vCPUs (AMD EPYC).", "r²SCAN+rVV10 single point on a slab, with a search for lower electronic states, 2 runs (64 to 73 atoms): 196 to 291 s each on 16 vCPUs (Intel Xeon).", "optB88-vdW single point on a slab, with a search for lower electronic states, 2 runs (64 to 73 atoms): 75 to 201 s each on 16 vCPUs (AMD EPYC, Intel Xeon).", "RPBE single point on a slab, with a search for lower electronic states, 2 runs (64 to 73 atoms): 36 to 62 s each on 16 vCPUs (AMD EPYC).", "rev-vdW-DF2 force constants of an adsorbate by finite differences in the DFT code, 2 runs (73 atoms): 763 to 1,245 s each on 16 vCPUs (AMD EPYC)."]}